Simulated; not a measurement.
{"formula": "Ni4Ge3Si", "space_group": "Pm", "property": "relaxed structure and formation energy", "method": {"name": "r²SCAN", "program": "dft", "known_error": "On alloys and other crystals with few anions or none in our tests, it missed measured formation enthalpies by 0.05 eV per atom and volumes by 1.5% on average. Its competing phases and elements may have used one too. Put on one zero, their energies agreed within 0.13 meV per atom in nine of ten, but about one magnetic run in fifty ended in another state."}, "notes": ["A learned potential took the relaxation's first steps, and DFT finished it. No distortion of lower symmetry was looked for, except any that an order of spins or orbitals brings, so the crystal may be unstable against one.", "The hull is built from a list of measured and predicted phases of these elements, in the same method. Most of those were relaxed by a learned potential and then loosely by DFT, which in a few left the potential's cell as it was.", "In our tests the cohesive energies of 22 transition metals missed by 0.4 eV per atom on average, and a compound carries its elements' errors in proportion.", "The states at the Fermi level are averaged over about 0.1 eV.", "A label such as Ni1 counts that element's sites, in the structure's order.", "The formation energy is relative to ferromagnetic fcc Ni, diamond Ge and diamond Si.", "Our list of phases has no other structure of this formula, so none was compared."], "structure": {"cell": {"a": 5.279, "b": 3.407, "c": 5.758, "beta": 90.02}, "sites": [["Ni", "1a", 0, 0, 0], ["Ni", "1a", 0.4822, 0, 0.1147], ["Ni", "1b", 0.0057, 0.5, 0.6059], ["Ni", "1b", 0.4982, 0.5, 0.4858], ["Ge", "1a", 0.3107, 0, 0.7153], ["Ge", "1a", 0.811, 0, 0.3833], ["Ge", "1b", 0.6883, 0.5, 0.8887], ["Si", "1b", 0.1854, 0.5, 0.2183]], "relaxed_in": "r²SCAN", "before_relaxation": {"source": "a calculated one from the Open Quantum Materials Database", "space_group": "Pm", "cell": {"a": 5.309, "b": 3.523, "c": 5.677, "beta": 90.12}, "sites": [["Ni", "1a", 0, 0, 0], ["Ni", "1a", 0.4815, 0, 0.1199], ["Ni", "1b", 0.0102, 0.5, 0.6129], ["Ni", "1b", 0.5031, 0.5, 0.4847], ["Ge", "1a", 0.3153, 0, 0.7085], ["Ge", "1a", 0.8154, 0, 0.3953], ["Ge", "1b", 0.6886, 0.5, 0.9017], ["Si", "1b", 0.1858, 0.5, 0.2122]]}}, "values": {"formation_energy_eV_per_atom": -0.309, "energy_above_hull_meV_per_atom": 21, "cohesive_energy_eV_per_atom": 4.67, "band_gap_eV": 0.0, "states_at_fermi_level_per_eV_per_atom": 0.27, "unenhanced_sommerfeld_coefficient_mJ_per_K2_per_mol_of_atoms": 0.64, "density_g_per_cm3": 7.71, "volume_Å3_per_atom": 12.95, "magnetic_order": "none", "dimensions_of_bonding": 3, "is_polar": true, "nearest_neighbours_Å": {"Ni–Si": 2.26, "Ni–Ge": 2.32}, "neighbours": {"Ni1 and Ni2": "4 Ge at 2.32 to 2.47 Å, 2 Si at 2.33 to 2.39 Å and 4 Ni at 2.63 to 2.84 Å", "Ni3": "5 Ge (1 at 2.34, 2 at 2.37 and 2 at 2.43 Å), 1 Si at 2.43 Å and 4 Ni (1 at 2.69, 1 at 2.77 and 2 at 2.84 Å)", "Ni4": "1 Si at 2.26 Å, 5 Ge (2 at 2.37, 2 at 2.45 and 1 at 2.53 Å) and 4 Ni (1 at 2.69, 2 at 2.73 and 1 at 2.77 Å)", "Ge1": "6 Ni at 2.32 to 2.47 Å and 2 Ge at 2.81 Å", "Ge2": "6 Ni at 2.32 to 2.45 Å and 2 Si at 2.78 Å", "Ge3": "6 Ni at 2.34 to 2.53 Å and 2 Ge at 2.81 Å", "Si": "6 Ni at 2.26 to 2.43 Å and 2 Ge at 2.78 Å"}, "shortest_distances_of_other_pairs_Å": {"Si–Si": 3.41}, "lowest_mixture_of_other_formulas": [{"formula": "NiGe", "space_group": "Pnma", "share_of_atoms": 0.5, "formation_energy_eV_per_atom": -0.263, "structure_is_from": "the Materials Project"}, {"formula": "Ni2Si", "space_group": "Pnma", "share_of_atoms": 0.375, "formation_energy_eV_per_atom": -0.529, "structure_is_from": "the Materials Project"}, {"formula": "Ge", "share_of_atoms": 0.125}], "energy_above_that_mixture_meV_per_atom": 21}, "notes_on_the_results": {"notes": ["The relaxed crystal is itself among the listed phases, one from OQMD.", "No lower state came from starting with parallel spins."]}, "run_times": {"relaxation_and_ground_state": ["The learned potential PET-OMat, first guess at the structure, which DFT may not use (8 atoms): 6 s on 4 vCPUs (AMD EPYC).", "r²SCAN single point, 4 runs (8 atoms): from 12 s (288 k-points, light settings) to 23 s (288 k-points, spin-polarised, light settings) on 4 vCPUs (AMD EPYC), summing to 78 s.", "r²SCAN single point (8 atoms, 840 k-points): 13 s on 16 vCPUs (AMD EPYC).", "r²SCAN relaxation, 2 runs (8 atoms): 24 s (400 k-points, 9 steps) and 25 s (840 k-points, 6 steps) on 16 vCPUs (AMD EPYC).", "r²SCAN single point with band energies (8 atoms, 432 k-points, bands at 540 k-points): 14 s on 16 vCPUs (AMD EPYC).", "Together these used 26 vCPU-minutes."]}}